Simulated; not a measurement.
{"formula": "Hf3Pt12In", "space_group": "P4/mmm", "property": "optical response and colour of a metal", "method": {"name": "r²SCAN", "program": "dft", "known_error": "In our tests on 21 metals, its reflectance near 633 nm missed the measured one by 4 percentage points in the median, but by 19 to 28 in copper, TiN and AuAl₂, and in an earlier test by 38 in VN."}, "notes": ["The spectrum is that of independent particles, without local fields or spin–orbit coupling. The free electrons' damping isn't calculated, but taken as 0.1 eV. The transitions between bands are smeared by 0.1 eV, and their lifetimes, which would smooth peaks and dips, are left out.", "A reflectance is a flat surface's at normal incidence, and the colour is that of its mirror reflection in daylight. They and ε are means over polarisations. The film is free-standing and has that mean ε, and the sunlight is AM1.5G. The sphere is far smaller than the wavelength, and a value for a range is a mean over photon energy. The dip is the lowest clear local minimum from 390 to 750 nm, and its place is only rough.", "The lowest plasmon is taken as the first energy at which ε₁ rises through zero with an ε₂ under 2, or under 5 if that zero is sharp. The strongest peak of energy loss can lie far higher. Over 8 eV ε₁ often grazes zero, so the plasmon can be many eV wide, and another zero could have counted. Its energy hasn't been tested against measurement."], "structure": {"cell": {"a": 4.01, "c": 16.026}, "sites": [["Hf", "1a", 0, 0, 0], ["Hf", "2g", 0, 0, 0.2517], ["Pt", "1c", 0.5, 0.5, 0], ["Pt", "1d", 0.5, 0.5, 0.5], ["Pt", "2h", 0.5, 0.5, 0.2482], ["Pt", "4i", 0, 0.5, 0.1241], ["Pt", "4i", 0, 0.5, 0.3713], ["In", "1b", 0, 0, 0.5]], "relaxed_in": "r²SCAN", "starting_structure": "a calculated one from the Alexandria database"}, "values": {"unscreened_plasma_energy_of_free_electrons_eV": 2.8, "least_unscreened_plasma_energy_over_polarisations_eV": 2.74, "polarisation_of_plasmon_and_onset": "none, as they are those of the mean ε", "lowest_plasmon_eV": 13.31, "interband_onset_eV": null, "reflectance_percent": {"450 nm": 60, "550 nm": 58, "633 nm": 62, "650 nm": 62}, "permittivity_at_633_nm": {"ε1": 14, "ε2": 43}, "dip_in_reflectance": {"wavelength_nm": 520, "reflectance_percent": 54}, "interband_ε2": {"0.5 eV": 20, "0.75 eV": 18, "1 eV": 15, "1.25 eV": 19, "1.5 eV": 24, "2 eV": 42, "3 eV": 23, "5 eV": 9.7}, "colour_CIELAB": {"L*": 81, "a*": 5, "b*": -1, "C*": 5}, "sunlight_absorbed_by_an_opaque_piece_percent": 44, "daylight_through_a_10_nm_film_percent": 13, "width_of_hyperbolic_range_eV": 0.0, "absorption_of_a_small_sphere_in_water_um2_per_um3": {"400 to 700 nm": 8.2, "700 to 1350 nm": 2.0}, "mean_interband_ε2_from_800_to_2500_nm": 19}, "ground_state": {"method": "r²SCAN", "program": "dft", "energy_above_hull_meV_per_atom": 0, "magnetic_order": "none"}, "notes_on_the_results": {"notes": ["The free electrons' plasma energy is 2.80 eV (2.8 across c and 2.7 along c). The mean ε₁ first rises through zero at 0.46 eV, but with an ε₂ of 29 that is too damped to count as a plasmon. The lowest zero that is sharp, or has little loss, is the plasmon at 13.31 eV.", "Up to 8 eV, the mean ε₂ of the transitions between bands has local peaks of 44 at 1.9 eV, 34 at 2.6 eV and 17 at 4.4 eV. It is already over 1 at 0.3 eV, the lowest energy that is looked at, so no onset is given. A clear window, in which it stays under 1 just above the plasmon, is looked for only where the plasmon lies under 5 eV.", "At 633 nm, depending on the polarisation, it reflects 61% across c and 64% along c, a contrast of 3 points.", "The absorption of a small sphere of it in water has no strong, clear peak between 0.5 and 5 eV, but rises to 53 μm² per μm³ by 5 eV. The sphere's plasmon needs ε₁ near −3.5 and a small ε₂.", "From 4.22 eV to 4.41 eV, ε₁ is negative for one polarisation and positive for another, and that is the widest of several such stretches. But to count as hyperbolic it has to be larger in size than ε₂ in both, and no such range is 0.05 eV wide. Within that stretch it comes nearest at 4.32 eV, where ε is −1.5 + 17i across c and 1.3 + 16i along c."]}, "run_times": {"this_property": ["r²SCAN single point with independent-particle optics (16 atoms, 256 k-points, 128-point k-mesh for the optics, 309 bands, k·p interpolation between the k-points): 5.1 min on 4 vCPUs (AMD EPYC)."]}}